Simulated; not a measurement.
{"formula": "KAcTiS4", "space_group": "P2_1/m", "property": "effective masses", "method": {"name": "r²SCAN+rVV10 without spin–orbit coupling or phonons, as the bare bands' conductivity masses, averaged over each edge's carriers at 300 K", "program": "The DFT code and BoltzTraP2 26.3.1", "known_error": "In our tests against HSE06 with spin–orbit coupling, r²SCAN's mean masses were 8% off for the electrons of 12 semiconductors and 13% off for the holes of nine, which were mostly too light."}, "notes": ["A carrier's mass is the harmonic mean over directions.", "The distance to the next band is the least at one k-point, among the states within 0.1 eV of the edge.", "Coordinates of k are in the reciprocal axes of the conventional cell.", "The remaining notes are on the crystal's structure and ground state.", "The gap in r²SCAN+rVV10 is typically 20 to 30% too narrow, by our tests."], "caution": "Some of these results are doubtful; see the notes after them.", "structure": {"cell": {"a": 6.984, "b": 6.686, "c": 8.688, "beta": 107.73}, "sites": [["K", "2e", 0.216, 0.25, 0.4313], ["Ac", "2e", 0.267, 0.25, 0.9442], ["Ti", "2e", 0.7115, 0.25, 0.8018], ["S", "2e", 0.8973, 0.25, 0.0648], ["S", "2e", 0.9141, 0.25, 0.6458], ["S", "4f", 0.5041, 0.0075, 0.235]], "relaxed_in": "r²SCAN+rVV10", "starting_structure": "a calculated one from the Alexandria database"}, "values": {"electron_mass_mₑ": 2.1, "electron_masses_by_direction_mₑ": {"along b": 1.1, "along c": 2.1, "normal to the bc plane": 24}, "electron_density_of_states_mass_mₑ": 3.9, "effective_density_of_conduction_states_at_300_K_per_cm3": 1.9e+20, "conduction_bottom_at": "near k = (0.27, 0, 0)", "distance_to_the_next_conduction_band_eV": 0.13, "hole_mass_mₑ": 1.3, "hole_masses_by_direction_mₑ": {"along b": 0.59, "at 9° from [10−1]": 1.8, "at 4° from [101]": 14}, "hole_density_of_states_mass_mₑ": 2.9, "effective_density_of_valence_states_at_300_K_per_cm3": 1.2e+20, "valence_top_at": "near k = (0.35, 0, 0.32)", "distance_to_the_next_valence_band_eV": 0.03}, "ground_state": {"method": "r²SCAN+rVV10", "program": "dft", "energy_above_hull_meV_per_atom": 12, "magnetic_order": "none"}, "notes_on_the_results": {"notes": ["HSE06 puts the conduction bottom at zone-boundary point k = (0.5, 0, 0), so the electrons' masses may differ from these."]}, "run_times": {"this_property": ["r²SCAN+rVV10 single point with band energies, 5 runs (14 atoms, 24 k-points): from 14 s (bands at 42 k-points) to 70 s (bands at 320 k-points) on 16 vCPUs (Intel Xeon), summing to 3.9 min.", "r²SCAN+rVV10 single point with band energies (14 atoms, 24 k-points, bands at 2 k-points): 48 s on 4 vCPUs (Intel Xeon).", "BoltzTraP2, band interpolation and Boltzmann transport (14 atoms, 8 bands, 539 irreducible k-points): 5 s on 4 vCPUs (AMD EPYC).", "Together these used 66 vCPU-minutes."]}}